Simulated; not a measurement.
{"material": "amorphous SiO₂/largely crystalline HfO₂ with an oxide layer of 75% Mo and 25% Sc", "family": "dipole layers between amorphous silica and largely crystalline hafnia", "design": {"dopant": "Sc", "codopant": "Mo", "share": 75}, "added_cations_1e14_per_cm2": {"Mo": 5.44, "Sc": 1.81}, "method": "Learned potentials made this structure. NEP89 quenched the two films, and PET-MAD relaxed them, and then, with every mass set to 25 u, melted the middle of the stack at 5000 K, held it at 3200 K for 4.5 ps, cooled it to 1400 K in 9 ps and then to 100 K, and relaxed it. r²SCAN at 500 eV (PAW, Γ point, dipole correction) then relaxed it for up to 12 steps, towards 0.12 eV/Å. Atoms tagged 0 stayed where the potentials put them, and those tagged 2 moved as one body. The undoped stacks' and crystalline oxides' values were calculated beforehand in the DFT code, with the same PAW files. A threshold shift is the vacuum step of a blank, which is the same stack with a layer of HfO₂, less this stack's.", "check_against_measurements": "This method missed its check: for six elements, differences between mean shifts were 0.32 V off, where 0.25 was allowed and predicting no change gives 0.44. That supports a large change's direction, and not its size. The other quantities are unchecked. No measured shift was compared for Mo. Measured with Sc alone, in other stacks: −0.05 V for a whole film of its oxide, with fixed charge taken out (Adachi et al., ECS Transactions 11(4), 157, 2007).", "limits": "There is no silicon channel, gate metal or fixed charge, and the layer was put at the interface by hand. The potentials have no explicit long-range electrostatics. PET-MAD's energies favour large dipoles more than r²SCAN's do, so it probably exaggerates differences between layers. The slab's free faces can set its gap. The melt's height is fixed by an assumed volume for each oxide, which the added thickness mostly repeats.", "note": "This is one small glass. Its step scatters from glass to glass by 0.6 to 1.2 V, depending on the layer, so only the mean of many is a prediction. A state's shares are as the DFT code divides it among the atoms, and another division would give other shares.", "zero_of_the_shifts": "The blank only adds HfO₂ to HfO₂, which should shift nothing, yet its vacuum step lies 0.26 ± 0.05 V from that of the stack with no layer, for an unknown cause. So the zero of these shifts is unsure by about that much, and those from the blank were mostly more negative than the measured ones. This layer's mean shift is negative from the blank and positive from the stack with no layer, so the calculation doesn't show which way it moves a threshold.", "threshold_shift_of_all_cells_V": {"mean": -0.142, "standard_error": 0.07, "cells": 127, "mean_from_the_stack_with_no_layer": 0.121}, "r2SCAN": {"vacuum_step_hafnia_less_silica_eV": -0.553, "slab_gap_eV": 1.879, "highest_filled_state_shares": {"Si": 0.0, "O": 0.95, "Hf": 0.05, "Sc": 0.0, "Mo": 0.0}, "lowest_empty_state_shares": {"Si": 0.01, "O": 0.37, "Hf": 0.02, "Sc": 0.0, "Mo": 0.6}, "threshold_shift_V": -0.714, "largest_force_left_eV_per_angstrom": 0.144, "dopants": {"Mo": {"effective_coordination_number": 3.89, "oxygen_bond_angstrom": 1.789, "share_of_its_oxygens_on_Si": 0.17, "share_of_its_oxygens_on_Hf": 0.42}, "Sc": {"effective_coordination_number": 5.09, "oxygen_bond_angstrom": 2.087, "share_of_its_oxygens_on_Si": 0.0, "share_of_its_oxygens_on_Hf": 1.0}}, "Si_O_Si_bridges": 46, "oxygens_on_one_Si": 4, "O_O_bonds": 0}, "structure_from_the_learned_potentials": {"cell_angstrom": [10.5, 10.5, 30.0], "elements": "Si O Si O O O O O O Si O O Si O O O Si O O O Si O O O Si O O O O O Si O Si Si Si Si Si Si O O O O O Si Si O O O Si O O Si O Si Si O O Si O Si O O O O Si O O O O O Si O O O O Hf O O O O Hf O O Hf O Hf Hf O O O O O Hf O Hf O Hf O Hf Hf Hf O Hf O Hf O Hf O Hf O O Hf O O Hf O Hf O O O O O O Hf Hf Hf Hf O O O O Hf O O O O O O O O O Hf O O Sc Mo O Mo O O O Sc O O O O Mo O O O Mo Mo O O Mo O O O O O O O O", "tags": "11010110011110111000000011111010111100011100100100101001100110111001000112222112122212121111211211121212221122211211221112111221122222221111221211111111111111111111111111111", "positions_angstrom": [[8.48, 2.017, 11.456], [8.654, 0.525, 12.028], [9.562, 9.841, 6.364], [10.194, 7.772, 11.896], [8.583, 8.67, 5.756], [9.846, 2.862, 11.647], [1.79, 1.843, 11.828], [3.155, 3.699, 7.919], [9.185, 4.072, 5.659], [2.147, 5.668, 10.818], [3.203, 0.364, 10.155], [1.275, 9.056, 9.936], [7.808, 7.954, 9.542], [2.905, 9.26, 7.652], [3.8, 8.386, 10.16], [5.954, 3.314, 9.784], [2.783, 9.44, 9.384], [1.441, 1.63, 7.355], [7.373, 2.01, 5.839], [2.531, 6.176, 7.369], [7.741, 3.559, 6.29], [5.068, 5.57, 7.649], [2.299, 7.861, 5.429], [6.284, 1.317, 8.11], [3.272, 1.231, 11.598], [1.127, 2.894, 9.586], [9.42, 7.976, 9.436], [5.802, 4.846, 11.826], [8.054, 8.783, 13.101], [8.574, 0.166, 7.381], [6.626, 6.219, 11.619], [7.752, 3.458, 7.946], [3.974, 7.739, 11.653], [7.024, 2.476, 8.954], [5.765, 3.292, 11.382], [7.53, 9.857, 12.022], [7.122, 0.737, 6.854], [2.515, 6.272, 5.752], [0.587, 4.054, 7.375], [3.594, 0.521, 13.015], [6.116, 10.491, 12.541], [3.372, 5.375, 9.789], [2.121, 0.061, 5.451], [1.067, 1.28, 5.786], [8.99, 7.482, 12.957], [4.037, 5.784, 5.275], [10.129, 0.573, 5.452], [0.986, 6.462, 10.026], [3.575, 5.255, 8.203], [0.416, 9.106, 6.876], [6.92, 0.659, 15.029], [7.108, 8.424, 6.455], [7.569, 4.001, 17.493], [5.492, 5.781, 6.089], [1.964, 9.177, 6.326], [7.365, 9.175, 10.542], [5.511, 7.358, 11.93], [1.657, 3.068, 8.091], [7.347, 8.009, 8.015], [0.892, 2.994, 11.174], [7.21, 6.556, 10.138], [6.373, 9.893, 6.296], [2.869, 6.595, 11.897], [1.47, 4.442, 11.6], [0.237, 7.858, 10.34], [0.985, 2.749, 5.077], [1.237, 5.369, 5.203], [8.182, 1.859, 9.881], [6.233, 7.219, 5.823], [6.572, 4.59, 5.762], [0.334, 4.105, 5.774], [7.952, 6.278, 12.574], [5.988, 9.218, 19.246], [2.35, 8.16, 23.103], [0.587, 3.227, 24.918], [4.099, 7.046, 23.389], [5.845, 5.64, 22.904], [9.285, 6.75, 19.355], [2.258, 1.337, 19.115], [7.603, 0.42, 24.855], [5.879, 0.167, 20.764], [4.095, 3.231, 24.916], [0.594, 0.418, 24.86], [4.093, 1.796, 23.391], [7.109, 2.659, 12.095], [0.599, 7.044, 23.396], [9.318, 5.366, 20.771], [7.591, 3.23, 24.914], [7.549, 4.275, 20.787], [7.631, 9.527, 21.16], [0.613, 9.496, 20.988], [1.95, 6.433, 19.027], [9.342, 4.379, 24.491], [5.866, 1.64, 19.352], [5.8, 5.375, 20.813], [2.338, 0.383, 22.906], [9.356, 0.168, 20.781], [9.13, 2.533, 15.831], [6.059, 5.563, 17.528], [2.341, 4.378, 24.491], [2.387, 10.5, 20.729], [5.843, 2.911, 23.096], [0.533, 8.018, 19.556], [4.092, 5.67, 24.857], [0.589, 1.793, 23.389], [4.106, 8.479, 24.918], [7.673, 8.112, 19.744], [6.216, 6.661, 19.253], [5.844, 4.38, 24.485], [7.599, 8.479, 24.916], [5.85, 8.163, 23.094], [2.427, 6.71, 17.07], [2.556, 4.981, 16.188], [9.342, 5.639, 22.91], [2.333, 5.351, 20.772], [4.009, 1.517, 21.196], [9.352, 9.632, 24.487], [9.353, 8.161, 23.102], [4.127, 4.208, 21.103], [3.511, 4.612, 13.65], [7.614, 1.528, 21.261], [0.604, 8.476, 24.923], [9.572, 4.025, 19.045], [4.092, 2.773, 19.57], [0.604, 2.764, 19.672], [7.594, 1.795, 23.385], [5.852, 9.628, 24.486], [7.604, 6.787, 21.325], [4.149, 9.531, 20.978], [5.847, 0.387, 22.904], [7.59, 5.672, 24.863], [7.599, 7.046, 23.39], [4.096, 0.42, 24.859], [2.34, 2.907, 23.106], [9.348, 0.386, 22.899], [2.336, 5.635, 22.908], [9.336, 1.551, 19.323], [0.545, 4.257, 21.091], [4.081, 6.75, 21.066], [0.635, 6.799, 21.228], [0.593, 5.668, 24.868], [2.351, 9.629, 24.491], [0.361, 7.532, 17.22], [9.341, 2.914, 23.098], [4.274, 8.108, 19.496], [9.291, 7.458, 16.241], [0.638, 1.494, 21.254], [2.81, 9.458, 14.371], [3.853, 2.397, 17.405], [5.193, 4.791, 15.86], [4.4, 2.442, 11.571], [7.619, 2.688, 19.546], [3.569, 8.592, 12.976], [9.614, 7.154, 14.432], [2.073, 0.129, 16.529], [1.264, 9.957, 13.974], [3.75, 3.945, 15.148], [4.318, 6.871, 17.577], [2.586, 8.077, 15.496], [0.651, 2.705, 17.49], [9.337, 3.725, 17.005], [2.21, 1.773, 16.986], [5.424, 4.289, 18.96], [2.395, 2.51, 15.315], [5.485, 0.773, 14.176], [9.872, 5.166, 16.22], [2.347, 3.857, 19.371], [7.727, 6.753, 16.857], [2.382, 8.966, 19.198], [9.328, 9.233, 19.241], [8.869, 9.07, 16.224], [4.422, 10.24, 15.241], [4.972, 2.476, 14.478]]}, "structure_after_r2SCAN": {"cell_angstrom": [10.5, 10.5, 30.0], "elements": "Si O Si O O O O O O Si O O Si O O O Si O O O Si O O O Si O O O O O Si O Si Si Si Si Si Si O O O O O Si Si O O O Si O O Si O Si Si O O Si O Si O O O O Si O O O O O Si O O O O Hf O O O O Hf O O Hf O Hf Hf O O O O O Hf O Hf O Hf O Hf Hf Hf O Hf O Hf O Hf O Hf O O Hf O O Hf O Hf O O O O O O Hf Hf Hf Hf O O O O Hf O O O O O O O O O Hf O O Sc Mo O Mo O O O Sc O O O O Mo O O O Mo Mo O O Mo O O O O O O O O", "tags": "11010110011110111000000011111010111100011100100100101001100110111001000112222112122212121111211211121212221122211211221112111221122222221111221211111111111111111111111111111", "positions_angstrom": [[8.561, 1.966, 11.42], [8.792, 0.463, 11.939], [9.562, 9.841, 6.364], [10.237, 7.745, 11.78], [8.583, 8.67, 5.756], [9.887, 2.868, 11.624], [1.824, 1.835, 11.819], [3.155, 3.699, 7.919], [9.185, 4.072, 5.659], [2.219, 5.668, 10.836], [3.244, 0.313, 10.209], [1.339, 9.007, 9.902], [7.926, 7.857, 9.486], [2.905, 9.26, 7.652], [3.89, 8.346, 10.058], [5.992, 3.278, 9.789], [2.84, 9.413, 9.373], [1.441, 1.63, 7.355], [7.373, 2.01, 5.839], [2.531, 6.176, 7.369], [7.741, 3.559, 6.29], [5.068, 5.57, 7.649], [2.299, 7.861, 5.429], [6.284, 1.317, 8.11], [3.31, 1.231, 11.615], [1.159, 2.914, 9.594], [9.527, 7.881, 9.286], [5.986, 4.766, 11.828], [8.177, 8.756, 13.089], [8.574, 0.166, 7.381], [6.76, 6.149, 11.564], [7.752, 3.458, 7.946], [4.091, 7.737, 11.569], [7.055, 2.456, 8.951], [5.838, 3.229, 11.386], [7.677, 9.788, 11.959], [7.122, 0.737, 6.854], [2.515, 6.272, 5.752], [0.587, 4.054, 7.375], [3.632, 0.604, 13.081], [6.238, 10.406, 12.415], [3.438, 5.362, 9.8], [2.121, 0.061, 5.451], [1.067, 1.28, 5.786], [9.105, 7.452, 12.903], [4.037, 5.784, 5.275], [10.129, 0.573, 5.452], [1.055, 6.392, 9.983], [3.575, 5.255, 8.203], [0.416, 9.106, 6.876], [7.334, 0.794, 14.802], [7.108, 8.424, 6.455], [8.034, 4.168, 17.01], [5.492, 5.781, 6.089], [1.964, 9.177, 6.326], [7.53, 9.065, 10.511], [5.608, 7.258, 11.78], [1.657, 3.068, 8.091], [7.347, 8.009, 8.015], [0.943, 3.008, 11.185], [7.384, 6.442, 10.088], [6.373, 9.893, 6.296], [2.903, 6.678, 11.871], [1.553, 4.439, 11.629], [0.308, 7.795, 10.247], [0.985, 2.749, 5.077], [1.237, 5.369, 5.203], [8.237, 1.845, 9.846], [6.233, 7.219, 5.823], [6.572, 4.59, 5.762], [0.334, 4.105, 5.774], [8.049, 6.26, 12.559], [6.456, 9.141, 18.912], [2.812, 8.009, 22.774], [1.049, 3.076, 24.589], [4.561, 6.896, 23.061], [6.307, 5.489, 22.575], [9.768, 6.611, 19.043], [2.684, 1.204, 18.704], [8.065, 0.269, 24.526], [6.336, 0.052, 20.426], [4.557, 3.08, 24.587], [1.056, 0.267, 24.532], [4.555, 1.645, 23.062], [7.162, 2.527, 12.078], [1.061, 6.893, 23.067], [9.756, 5.239, 20.46], [8.053, 3.078, 24.585], [7.98, 4.146, 20.438], [8.086, 9.39, 20.822], [1.083, 9.363, 20.685], [2.372, 6.301, 18.733], [9.804, 4.228, 24.162], [6.331, 1.555, 19.013], [6.238, 5.246, 20.5], [2.8, 0.232, 22.577], [9.823, 0.012, 20.466], [9.715, 2.832, 15.331], [6.48, 5.586, 17.236], [2.803, 4.228, 24.162], [2.85, 10.384, 20.386], [6.305, 2.76, 22.767], [0.994, 7.895, 19.277], [4.554, 5.519, 24.528], [1.051, 1.642, 23.06], [4.567, 8.328, 24.589], [8.125, 7.988, 19.397], [6.588, 6.598, 18.998], [6.306, 4.229, 24.156], [8.061, 8.328, 24.587], [6.312, 8.012, 22.766], [2.844, 6.714, 16.825], [2.99, 4.979, 15.973], [9.804, 5.488, 22.581], [2.773, 5.208, 20.46], [4.447, 1.388, 20.822], [9.814, 9.481, 24.158], [9.815, 8.01, 22.774], [4.6, 4.053, 20.755], [3.867, 4.683, 13.396], [8.078, 1.39, 20.924], [1.066, 8.325, 24.594], [9.951, 3.863, 18.718], [4.554, 2.671, 19.208], [1.046, 2.623, 19.339], [8.056, 1.644, 23.056], [6.314, 9.478, 24.157], [8.073, 6.651, 20.984], [4.616, 9.408, 20.67], [6.308, 0.236, 22.575], [8.052, 5.521, 24.534], [8.061, 6.895, 23.061], [4.558, 0.269, 24.53], [2.802, 2.756, 22.777], [9.81, 0.235, 22.571], [2.797, 5.484, 22.579], [9.81, 1.391, 19.01], [0.974, 4.11, 20.743], [4.513, 6.603, 20.758], [1.093, 6.645, 20.923], [1.055, 5.517, 24.539], [2.812, 9.478, 24.162], [0.84, 7.676, 16.997], [9.803, 2.763, 22.769], [4.759, 7.999, 19.208], [9.719, 7.608, 16.112], [1.126, 1.352, 20.911], [2.948, 9.524, 14.202], [4.241, 2.39, 17.028], [5.612, 4.891, 15.516], [4.446, 2.422, 11.553], [8.114, 2.53, 19.249], [3.855, 8.706, 12.823], [9.827, 7.115, 14.322], [2.461, 0.158, 15.918], [1.373, 9.6, 13.652], [4.167, 4.007, 14.884], [4.739, 6.857, 17.274], [2.959, 8.095, 15.277], [1.048, 2.628, 17.162], [9.805, 3.852, 16.676], [2.601, 1.778, 16.609], [5.855, 4.229, 18.569], [2.674, 2.627, 15.036], [5.826, 0.746, 14.082], [10.456, 5.368, 16.155], [2.79, 3.724, 19.05], [8.156, 7.002, 16.834], [2.853, 8.84, 18.879], [9.79, 9.102, 18.919], [9.381, 9.23, 15.95], [4.929, 10.125, 15.078], [5.214, 2.475, 14.326]]}, "run_times": ["melt and quench of 2 cells with the learned potential PET-MAD, 64 runs (173 atoms): 3,276 to 6,754 s each on 4 vCPUs (AMD EPYC).", "r²SCAN relaxation, 128 runs (173 atoms): 110 to 1,056 s each on 16 vCPUs (AMD EPYC, Intel Xeon).", "HSE06 single point, 4 runs (173 atoms): 512 to 878 s each on 16 vCPUs (AMD EPYC, Intel Xeon)."]}